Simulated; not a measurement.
{"formula": "AcSeI", "space_group": "P4/nmm", "property": "spin–orbit splittings at the band edges", "method": {"name": "r²SCAN with spin–orbit coupling", "program": "dft", "known_error": "In our tests on 11 semiconductors with no atom heavier than tellurium, r²SCAN's split-off energies were typically 5% under the measured ones (in Carrier and Wei, arXiv:cond-mat/0403409), while its gaps are usually too narrow, and its spin splittings have had only one test against measurement (Sakano et al., arXiv:1205.3005)."}, "notes": ["The bands, and so the gap, were made self-consistent with spin–orbit coupling, with no atom moved.", "The crystal has an inversion, which with time reversal keeps every level twofold, so no band's spins are split.", "Coordinates of k are in the reciprocal axes of the conventional cell.", "The remaining notes are on the crystal's structure and ground state.", "The gap in r²SCAN+rVV10 is typically 20 to 30% too narrow, by our tests."], "caution": "The crystal's structure or ground state is in some doubt; see the notes after the results.", "structure": {"origin_choice": 2, "cell": {"a": 5.404, "c": 7.699}, "sites": [["Ac", "2c", 0.25, 0.25, 0.1975], ["Se", "2a", 0.75, 0.25, 0], ["I", "2b", 0.75, 0.25, 0.5]], "relaxed_in": "r²SCAN+rVV10", "starting_structure": "a guess, made by putting other elements into another crystal's structure, and relaxing or resizing it with learned potentials"}, "values": {"r²SCAN_gap_without_the_coupling_eV": 2.99, "r²SCAN_gap_with_the_coupling_eV": 2.95, "valence_top_at": "near k = (0.23, 0.23, 0)", "conduction_bottom_at": "near k = (0.49, 0.49, 0)", "valence_spin_splitting_meV": 0, "valence_spin_splitting_coefficient_α_eV_Å": 0, "conduction_spin_splitting_meV": 0, "conduction_spin_splitting_coefficient_α_eV_Å": 0}, "ground_state": {"method": "r²SCAN+rVV10", "program": "dft", "energy_above_hull_meV_per_atom": 57, "magnetic_order": "none"}, "notes_on_the_results": {"notes": ["Without the coupling, the valence edge at Γ has three levels within 266 meV. With it, the second pair of levels there lies 89 meV lower than the first, and the third 275 meV lower. The closest fit to one threefold level has a split-off energy of 174 meV. That doesn't count as a value, since the fit misses one of the levels by 75 meV.", "Without the coupling, the conduction edge isn't a threefold level that lies clear of the other bands, so it gets no split-off energy.", "The remaining notes are on the crystal's structure and ground state.", "The crystal's relaxation began in space group Pmmn with 6 atoms in the primitive cell, and ended within 0.03 Å of the higher symmetry of space group P4/nmm.", "The crystal's strongest bonds, judged by their lengths, formed layers before its relaxation, and now form a three-dimensional network."]}, "run_times": {"this_property": ["r²SCAN single point, 2 runs (6 atoms): 4 s (36 k-points) and 16 s (200 k-points) on 4 vCPUs (AMD EPYC).", "r²SCAN single point with band energies, 2 runs (6 atoms, 36 k-points): 8 s (bands at 25 k-points) and 13 s (bands at 73 k-points) on 4 vCPUs (AMD EPYC).", "r²SCAN+SOC single point with band energies (6 atoms, 36 k-points, with a search for the band edges over many further k-points): 2.2 min on 16 vCPUs (AMD EPYC).", "Together these used 39 vCPU-minutes."]}}